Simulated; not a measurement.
{"fragment": "O", "formula": "O", "covered_by": "O*, 18 in the cell, or 16.7 a nm²", "face": "RuAl(100)", "about": "Part of a network of reactions for the thermal atomic layer deposition of RuAl on itself. The slab was cut from the crystal at rev-vdW-DF2's lattice (a = 2.993 Å), and is 8.8 Å thick, with its lowest 57% of atoms held and Al outermost. In rev-vdW-DF2 it had the lowest surface energy of 8 endings of 5 low-index faces that aren't polar, each in its smallest cell, at chemical potentials midway between those of the film's equilibria with its two neighbouring solids. In rev-vdW-DF2's tests of this slab with Cl, CO and an adatom, a finer k-mesh than the energies' moved an energy of adsorption by up to 0.02 eV (0.9%), a wider cell (where the site was the same) by 0.02 eV (0.9%), and more held layers by 0.02 eV (1.2%), where the percentages are of those energies' mean size.", "method": "Plane-wave PAW DFT in our DFT code. rev-vdW-DF2 made the structures and vibrations, from starts that learned potentials proposed, and r²SCAN+rVV10, optB88-vdW and RPBE are single points on those structures. optB88-vdW is close kin to rev-vdW-DF2, so their agreement shows little. RPBE has no dispersion, so it binds large fragments too weakly, to the slab and to each other. A star marks what is adsorbed. Energies are electronic, with no zero-point energy unless they say so. PET-MAD ran with D3 dispersion. The slab is Al48Ru36, with its lowest 48 atoms held, in a cell of 1.07 nm² by 25 Å, with a dipole correction. Its k-mesh is 2×2 shifted for structures and 3×3 for energies, which are extrapolated from a Gaussian smearing of 0.2 eV. Each energy had a search for lower electronic states. rev-vdW-DF2's also tested for a magnet, and the other methods have spin only where it found one. In a bond or a structure the slab's atoms are marked (s) and the layer's (l), and z is from the slab's highest atom under the layer alone. Atoms count as bonded within 1.22 times the sum of their covalent radii plus 0.1 Å, and hollows of different stacking aren't told apart. Wavenumbers are with the slab held still, so by the reduced mass the stretch of a bond to one of its atoms is too low, by up to about half where that atom is much the lighter. The layer is held still too, so the stretch of a heavy atom's bond to one of its light atoms can be several times too low. The layer's copies are spectators, and whatever the equation names is added to them. Every structure has that same count, which stay whole on the slab but are arranged anew, and its energy is taken against the layer alone, as its own search arranged it, which needn't be the lowest way. What is added can squeeze the spectators into the rest of a small cell, which can cost more than on a wide face at this coverage. Only a metal atom that is added, bare or in a complex, may bond to spectators, and not if one of its ligands is their like. Any other bond to one counts as another species, and so as another step. Whether such a layer would form, or last at a process's temperature, isn't tested here.", "the_layer_alone_in_rev-vdW-DF2": {"copies_by_their_bonds": {"O to 2 Al and 2 Ru": 6, "O to 2 Al": 6, "O to 3 Al and 1 Ru": 6}, "copies_under_a_slab_atom": 6, "it_rebuilds_the_face": "It moves atoms of the slab by up to about 1.1 Å."}, "known_errors": ["Against 9 binding energies of H, O and small molecules on Ru, Rh and Ir, derived from measurements, the mean absolute error was 0.33 eV (29% of the mean size) in rev-vdW-DF2, 0.49 (43%) in r²SCAN+rVV10, 0.33 (29%) in optB88-vdW and 0.29 (25%) in RPBE. In rev-vdW-DF2, all of them were too strong. RPBE's error is mostly that of NH₃ and two alkanes, which it binds too weakly or not at all. In rev-vdW-DF2, 7 differences between them of over 0.2 eV (0.61 on average) were 25% off, and 100% had the right sign. So rev-vdW-DF2 missed our pass mark (0.2 eV and 25%, with differences under 50% off and 85% right in sign). Trends between faces are barely tested. No measured case had a halogen, a precursor or a large ligand, or was on Mo or a compound.", "That check is of clean faces. Among spectators only two values were checked, water's binding among O on Ru and CO's barrier to burning among O on Rh (with 0.44 of a layer, against the measured 0.5), and the mean absolute error was 0.18 eV (20% of the mean size) in rev-vdW-DF2, 0.33 (37%) in r²SCAN+rVV10, 0.18 (21%) in optB88-vdW and 0.27 (30%) in RPBE. These are too few for a pass.", "A lower arrangement may exist. A fragment that is no step's reactant has seldom had such a start.", "Of 161 random states and tops on covered faces, a search twice as long from another seed found one lower by over 0.1 eV for 29 (18%), by 1.12 eV at most, and only a higher one for 25. It found one for 1 of the 2 that had none.", "In 14 random cases with no spin in the narrower cells, VASP's r²SCAN+rVV10 gave the saddles' heights over their two ends within 0.008 eV of this program's on average (1.0% of their mean size), and 0.04 eV at worst."], "search": "The learned potential PET-MAD relaxed 56 starts, and then 32 changes to the lowest. Some were set aside, as two spectators came within bonding distance (10 starts); one of the slab's atoms left its site (10 starts); it bonded to a spectator (7 starts). Another learned potential relaxed the lowest again. DFT relaxed 1 of the proposed structures.", "reaction": "H2O(g) → O* + H2(g)", "its_energy_eV": {"covered": {"r²SCAN+rVV10": -3.23, "optB88-vdW": -3.09, "RPBE": -2.58, "signs": "agree"}, "clean": {"rev-vdW-DF2": -1.11, "r²SCAN+rVV10": -0.95, "optB88-vdW": -1.3, "RPBE": -0.82}}, "rise_from_the_clean_face_eV": {"r²SCAN+rVV10": -2.28, "optB88-vdW": -1.79, "RPBE": -1.75, "signs": "agree"}, "in_rev-vdW-DF2": {"bonded": "O to 2 Al", "bonded_on_the_clean_face": "O to 2 Al", "bonds_to_the_slab_Å": {"O1–Al(s)": [1.72, 1.73]}, "bader_charge_e": -1.62, "work_function_eV": {"the_layer_alone": 5.48, "with_it": 5.72}, "wavenumbers_cm-1": "271 528 715", "to_the_nearest_spectators_Å": ["O1–O(l) 2.73", "O1–O(l) 2.78", "O1–O(l) 2.79"], "structure_Å": "O1 0.00 0.00 1.45; Al(s) -1.19 0.67 0.39; Al(s) 1.48 -0.34 0.63; O(l) -1.63 -0.85 -0.57; O(l) -0.22 1.75 -0.70; O(l) 0.96 -1.89 -0.36"}, "notes_on_the_results": {"doubts": ["O*, with the layer, moves an atom of the slab by about 1.69 Å, so it doesn't simply lie on the face as that was cut."]}, "run_times": ["a search for a fragment's layers with the learned potential PET-MAD (109 atoms): 3,048 s on 16 vCPUs (AMD EPYC).", "anneals by molecular dynamics, and relaxations with a learned potential, and not DFT (102 atoms): 70 s on one shared H100.", "relaxations with a learned potential, and not DFT, 2 runs (102 to 103 atoms): 1 s each on one shared H100.", "rev-vdW-DF2 relaxation of a slab in our DFT code, 3 runs (102 to 103 atoms): 47 to 421 s each on 16 vCPUs (AMD EPYC, Intel Xeon).", "rev-vdW-DF2 single point on a slab in our DFT code, with a search for lower electronic states, 5 runs (102 to 103 atoms): 23 to 947 s each on 16 vCPUs (AMD EPYC, Intel Xeon).", "a search for a fragment's poses with the learned potential PET-MAD (85 atoms): 59 s on 16 vCPUs (AMD EPYC).", "a search for a fragment's poses among spectators with the learned potential PET-MAD (103 atoms): 550 s on 16 vCPUs (Intel Xeon).", "r²SCAN+rVV10 single point on a slab in our DFT code, with a search for lower electronic states, 3 runs (102 to 103 atoms): 131 to 205 s each on 16 vCPUs (AMD EPYC, Intel Xeon).", "optB88-vdW single point on a slab in our DFT code, with a search for lower electronic states, 3 runs (102 to 103 atoms): 35 to 88 s each on 16 vCPUs (AMD EPYC, Intel Xeon).", "RPBE single point on a slab in our DFT code, with a search for lower electronic states, 3 runs (102 to 103 atoms): 28 to 89 s each on 16 vCPUs (AMD EPYC, Intel Xeon).", "rev-vdW-DF2 force constants of an adsorbate by finite differences in our DFT code (103 atoms): 75 s on 16 vCPUs (AMD EPYC)."]}